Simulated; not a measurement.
{"formula": "Ag3MnF8", "space_group": "R-3", "property": "Bader charges", "method": {"name": "r²SCAN+U (U = 1.7 eV on Mn), with Bader's analysis of the density", "program": "our DFT code", "known_error": "In our tests on over 100 crystals, our DFT code's and VASP's mean charges of an element differed by 0.01 e in the median, and by about 0.3 e at most, in perchlorates, where our DFT code's match a calculation with all the electrons."}, "notes": ["A Bader charge is not an oxidation state: in a salt it's usually smaller, and in an alloy it also counts how the atoms share the space.", "Our own script averages the atoms' charges, and gives any maximum of the density on a bond between two like atoms of a non-metal or metalloid to those atoms.", "Electrons between the atoms, as in an electride, count as an atom's unless the density has a maximum there.", "The remaining notes are on the crystal's structure and ground state.", "r²SCAN+U can choose the wrong magnetic order, or give one to a crystal that really has none."], "caution": "The crystal's structure or ground state is in some doubt; see the notes after the results.", "structure": {"cell": {"a": 7.428, "c": 10.141}, "sites": [["Ag", "9d", 0.5, 0, 0.5], ["Mn", "3b", 0, 0, 0.5], ["F", "6c", 0, 0, 0.1454], ["F", "18f", 0.0985, 0.5417, 0.2677]], "relaxed_in": "r²SCAN+U (U = 1.7 eV on Mn)", "starting_structure": "a guess, made by putting other elements into another crystal's structure, and relaxing or resizing it with learned potentials"}, "values": {"mean_charges_e": {"Ag": 1.03, "Mn": 2.24, "F": -0.66}, "mean_basin_volumes_Å3": {"Ag": 17.4, "Mn": 6.3, "F": 12.9}}, "ground_state": {"method": "r²SCAN+U", "program": "our DFT code", "energy_above_hull_meV_per_atom": 0, "magnetic_order": "ferromagnetic", "kind_of_order_is_decided_in_this_method": false}, "notes_on_the_results": {"notes": ["The remaining notes are on the crystal's structure and ground state.", "The crystal's relaxation began in space group P-1 with 12 atoms in the primitive cell, and ended within 0.03 Å of the higher symmetry of space group R-3.", "Learned potentials relaxed some other structures of this formula and put them higher, and DFT didn't calculate them, so one may still be lower.", "The magnetic order is undecided, since the lowest states are too close to rank with confidence.", "The ground state's Fermi level lies about 0.3 eV below a gap of about 0.9 eV, with 1 hole between them for every 12 atoms.", "The crystal comes out as a metal with its U, which suits insulators: a U favours moments, and an order of charges or orbitals that would open a gap can be missed."]}, "run_times": {"this_property": ["Our DFT code, r²SCAN+U single point with Bader charges (12 atoms, 640 k-points, spin-polarised): 42 s on 16 vCPUs (AMD EPYC)."]}}